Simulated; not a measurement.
{"formula": "ZnMoN2", "space_group": "P6_3mc", "property": "Raman spectrum", "method": {"name": "harmonic modes at Γ, from force constants, Born charges and Raman tensors by perturbation theory in r²SCAN, with Placzek's formula for a powder's areas at 532 nm and 300 K, off resonance", "program": "The DFT code, with our own scripts for the modes, their symmetries and their areas", "known_error": "In our tests on 40 insulators, half of 110 measured Raman lines were met within 1.4%, and nine in ten within 7%."}, "notes": ["Strongest means of largest area. Widths aren't calculated, and a narrow line may stand taller.", "Only a few kinds of bond are examined in naming a mode's motion, so it may also stretch others.", "Polar modes are given at their transverse frequencies, with only the Raman area that is scattered within about 15 cm⁻¹ of those. Their longitudinal and oblique waves scatter at other frequencies, and are left out of the lines, the total and the shares.", "The k-points can move a metal's low modes far: in our tests a denser mesh raised one by half in one metal, and made a large imaginary one real in another."], "caution": "Some of these results are doubtful; see the notes after them.", "structure": {"cell": {"a": 2.915, "c": 11.409}, "sites": [["Zn", "2b", "1/3", "2/3", 0], ["Mo", "2b", "1/3", "2/3", 0.2294], ["N", "2b", "1/3", "2/3", 0.6125], ["N", "2b", "1/3", "2/3", 0.8355]], "relaxed_in": "r²SCAN", "starting_structure": "a calculated one from the Materials Project"}, "values": {"lines_allowed_by_symmetry": 10, "strongest_line_cm-1": null, "strongest_line_percent_of_area": null, "strongest_line_efficiency_1e-9_per_cm_per_sr": null, "total_efficiency_1e-9_per_cm_per_sr": null, "lines": [{"frequency_cm-1": 57, "symmetry": "E2", "area_percent_of_strongest": null, "kinetic_energy_and_motion": "Zn 62%, Mo 29%"}, {"frequency_cm-1": 88, "symmetry": "E1", "area_percent_of_strongest": null, "kinetic_energy_and_motion": "Zn 65%, Mo 29%"}, {"frequency_cm-1": 92, "symmetry": "E2", "area_percent_of_strongest": null, "kinetic_energy_and_motion": "Mo 52%, Zn 38%"}, {"frequency_cm-1": 358, "symmetry": "A1", "area_percent_of_strongest": null, "kinetic_energy_and_motion": "Zn 63%, Mo 33%"}, {"frequency_cm-1": 485, "symmetry": "E2", "area_percent_of_strongest": null, "kinetic_energy_and_motion": "N 100%"}, {"frequency_cm-1": 497, "symmetry": "E1", "area_percent_of_strongest": null, "kinetic_energy_and_motion": "N 100%"}, {"frequency_cm-1": 558, "symmetry": "E1", "area_percent_of_strongest": null, "kinetic_energy_and_motion": "N 80%, Mo 20%"}, {"frequency_cm-1": 564, "symmetry": "E2", "area_percent_of_strongest": null, "kinetic_energy_and_motion": "N 81%, Mo 19%"}, {"frequency_cm-1": 650, "symmetry": "A1", "area_percent_of_strongest": null, "kinetic_energy_and_motion": "N 88%; stretches Zn–N"}, {"frequency_cm-1": 858, "symmetry": "A1", "area_percent_of_strongest": null, "kinetic_energy_and_motion": "N 93%; stretches Zn–N"}], "optical_modes_by_where_symmetry_allows_them": {"Raman": "4E2", "Raman and infrared": "3A1 + 3E1", "neither Raman nor infrared": "4B1"}, "mean_electronic_permittivity": null}, "ground_state": {"method": "r²SCAN", "program": "dft", "energy_above_hull_meV_per_atom": 8, "magnetic_order": "none"}, "notes_on_the_results": {"notes": ["In r²SCAN the crystal has almost no gap, so any laser would be in resonance.", "In r²SCAN the gap is only 0.07 eV, under our limit of 0.1 eV, below which the response to a field may not be converged. So the lines' areas, the permittivity and any longitudinal frequency are unsettled, and nothing that rests on them counts as a value.", "By the unsettled areas, the line of largest area, at 564 cm⁻¹ and of symmetry E2, has an efficiency of 4941 × 10⁻⁹ per cm and steradian, and 37% of the area of all the transverse lines. Together, they have 13318 × 10⁻⁹ per cm and steradian.", "The line at 858 cm⁻¹ is 73% as strong as the strongest, so the calculation's error could make them change places.", "For the three strongest lines by the unsettled areas, the sites with at least 15% of the kinetic energy are: N2 (45%), N1 (36%) and Mo (19%) in the E2 line at 564 cm⁻¹; N2 (92%) in the A1 line at 858 cm⁻¹; N1 (56%) and N2 (43%) in the E1 line at 497 cm⁻¹. An element's sites are numbered in the structure's order.", "With a least direct gap of only 1.47 eV in r²SCAN, the Raman strengths are rough, and in our test a gap of 1.2 eV gave ZnO the wrong strongest line. They grow fast as a gap narrows, so any error in the gap shows in them, and a laser of 2.33 eV that is near the real gap, or above it, gives other strengths, by resonance.", "A separate calculation of its harmonic spectrum, by frozen waves, found no imaginary mode at its own wavevectors.", "The remaining notes are on the crystal's structure and ground state.", "In r²SCAN, a gap as narrow as this crystal's is often half the real one, or less."]}, "run_times": {"this_property": ["r²SCAN DFPT Γ-point phonons with their ground state (8 atoms, 1,445 k-points): 5.0 min on 16 vCPUs (AMD EPYC).", "r²SCAN DFPT Γ-point phonons, permittivity and Born charges with their ground state (8 atoms, 363 k-points, further k-points of its own for the field's response): 25 s on 16 vCPUs (AMD EPYC).", "r²SCAN DFPT Raman tensors and χ⁽²⁾ with their ground state (8 atoms, 128 k-points, 363-point k-mesh for the density and further k-points of its own for the field's response): 65 s on 16 vCPUs (AMD EPYC).", "Together these used 1.7 vCPU-hours."]}}